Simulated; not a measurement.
{"formula": "Ca3Au2Zn2As4", "space_group": "P-3m1", "property": "band gap", "method": {"name": "HSE06, without phonons or spin–orbit coupling, but for the values that name the coupling", "program": "dft", "known_error": "In our tests HSE06 closed several narrow gaps, of up to 0.3 eV, and an optical one of 0.75 eV. A zero can also be false where the real crystal has a lower symmetry."}, "caution": "The crystal's structure or ground state is in some doubt; see the notes after the results.", "values": {"band_gap_eV": 0.0, "band_gap_with_spin_orbit_eV": 0.0}, "structure": {"cell": {"a": 4.332, "c": 14.865}, "sites": [["Ca", "1a", 0, 0, 0], ["Ca", "2c", 0, 0, 0.2714], ["Au", "2d", "1/3", "2/3", 0.1365], ["Zn", "2d", "1/3", "2/3", 0.5621], ["As", "2d", "1/3", "2/3", 0.3901], ["As", "2d", "1/3", "2/3", 0.8646]], "relaxed_in": "r²SCAN", "starting_structure": "a calculated one, made by putting other elements into a structure from the Materials Project or the Crystallography Open Database and relaxing it with the learned potential PET-OMat"}, "ground_state": {"method": "r²SCAN", "program": "dft", "energy_above_hull_meV_per_atom": 22, "band_gap_eV": 0.0, "band_gap_with_spin_orbit_eV": 0.0, "magnetic_order": "none"}, "notes_on_the_results": {"notes": ["The bands touch, cross or nearly do, so any gap is under 0.05 eV.", "The band edges aren't followed once the gap has closed, so how far the bands overlap or have crossed is unknown.", "When HSE06 is made self-consistent with spin–orbit coupling, any gap is still under 0.05 eV.", "The remaining notes are on the crystal's structure and ground state.", "The ground state's bands, in r²SCAN, touch or overlap only slightly, and that functional can close a real gap."]}, "run_times": {"this_property": ["HSE06 single point with band energies (11 atoms, 98 k-points, bands at 8 k-points): 51 s on 16 vCPUs (AMD EPYC).", "HSE06+SOC single point with band energies (11 atoms, 98 k-points, bands at 3 k-points): 4.0 min on 32 vCPUs (AMD EPYC).", "Together these used 2.3 vCPU-hours."]}}